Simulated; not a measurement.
{"formula": "SrIn2Se4", "space_group": "Fddd", "property": "surface energy and band edges", "of": {"face": "(0 0 1)", "terminations": ["half a plane of Se, with 2 Sr at 0.72 Å, 2 Se at 1.48 Å, In at 2.28 Å, In at 3.22 Å, 4 Se at 3.47 Å, In at 3.71 Å, In at 4.66 Å, 2 Se at 5.46 Å, 2 Sr at 6.21 Å, 2 Se at 6.97 Å and In at 7.77 Å beneath it as cut", "half a plane of Se, with In at 0.76 Å, In at 1.71 Å, 4 Se at 1.95 Å, In at 2.20 Å, In at 3.15 Å, 2 Se at 3.94 Å, 2 Sr at 4.70 Å, 2 Se at 5.46 Å, In at 6.26 Å, In at 7.20 Å, 4 Se at 7.45 Å, In at 7.69 Å, In at 8.64 Å, 2 Se at 9.44 Å and 2 Sr at 10.20 Å beneath it as cut"]}, "method": {"name": "r²SCAN+rVV10 on a slab, with HSE06 for the band edges that are marked so", "program": "dft", "known_error": "In our tests on ten faces, ionisation energies were on average 0.4 eV off in HSE06 and 0.8 in r²SCAN, and up to 1.1 and 1.7 too low (MgO), and seven faces' affinities 0.3 and 0.4 eV off on average, and up to 0.9 and 1.2; the surface energy is untested."}, "notes": ["The band edges are the crystal's own, and leave out the face's states in the gap, which either side may hold.", "The cut leaves half of one plane on each side, and a face that ends in a whole plane can have very different values.", "The cut breaks 8.1 Sr–Se (3.23 to 3.34 Å) and 2.7 In–Se (2.55 to 2.63 Å) bonds per nm², for the two new faces together.", "The slab's two sides differ, so its energy and stress are their means, and any pair of numbers is in the order of the terminations.", "The slab is bare and stoichiometric. A learned potential (PET-OMat) chose its cut and starting positions, from which r²SCAN+rVV10 relaxed it, with its middle held. A reconstruction may have been missed.", "The remaining notes are on the crystal's structure and ground state.", "The gap in r²SCAN+rVV10 is typically 20 to 30% too narrow, by our tests."], "caution": "Some of these results are doubtful; see the notes after them.", "structure": {"origin_choice": 2, "cell": {"a": 13.551, "b": 21.907, "c": 21.977}, "sites": [["Sr", "8a", 0.125, 0.125, 0.125], ["Sr", "8b", 0.125, 0.125, 0.625], ["Sr", "16f", 0.125, 0.3722, 0.125], ["In", "32h", 0.0883, 0.0001, 0.9458], ["In", "32h", 0.1248, 0.2506, 0.4888], ["Se", "32h", 0.0014, 0.0901, 0.4999], ["Se", "32h", 0.0012, 0.3409, 0.2498], ["Se", "32h", 0.0094, 0.0014, 0.1577], ["Se", "32h", 0.0178, 0.2514, 0.5889]], "relaxed_in": "r²SCAN+rVV10", "starting_structure": "a calculated one from the Materials Project", "slab": {"atoms": 112, "thickness_A": 22.0, "surface_cell": {"a": 12.88, "b": 12.88, "gamma": 116.5}}}, "values": {"mean_surface_energy_J_per_m2": 0.61, "ionisation_energy_eV": [5.43, 6.52], "electron_affinity_eV": [3.3, 4.38], "ionisation_energy_hse06_eV": [5.69, 6.75], "electron_affinity_hse06_eV": [3.14, 4.2], "filled_surface_states_above_valence_top_eV": 0.52, "mean_tensile_surface_stress_averaged_over_directions_N_per_m": 0.2, "outer_atoms_move_out_from_slab_middle_A": [{"Se": 0.16}, {"Se": 0.21}]}, "ground_state": {"method": "r²SCAN+rVV10", "program": "dft", "energy_above_hull_meV_per_atom": 0, "magnetic_order": "none"}, "notes_on_the_results": {"notes": ["Another cut of this face, which the learned potential puts about as low or lower, wasn't calculated to the end or failed a check."]}, "run_times": {"this_property": ["The learned potential PET-OMat, first guess at the structure, which DFT may not use (56 atoms): 14 s on 4 vCPUs (Intel Xeon).", "The learned potential PET-OMat, screening and relaxations of candidate slabs, 4 runs: from 75 s (at most 128 atoms, 1 face) to 10 min (at most 128 atoms, 9 faces) on 16 vCPUs (AMD EPYC), summing to 25 min.", "r²SCAN+rVV10 single point, 28 runs: from 9 s (56 atoms, 1 k-point, cell with vacuum) to 5.7 min (112 atoms, 25 k-points, cell with vacuum) on 16 vCPUs, summing to 40 min.", "r²SCAN+rVV10 single point (168 atoms, 16 k-points, cell with vacuum): 18 min on 32 vCPUs (Intel Xeon).", "r²SCAN+rVV10 relaxation in a fixed cell, 10 runs (4 k-points, cell with vacuum): from 52 s (56 atoms, 5 steps) to 4.8 min (168 atoms, 7 steps) on 16 vCPUs, summing to 23 min.", "r²SCAN+rVV10 single point with band energies, 7 runs: from 14 s (56 atoms, 4 k-points, bands at 1 k-point) to 15 min (112 atoms, 4 k-points, bands at 14 k-points, cell with vacuum) on 16 vCPUs, summing to 45 min.", "HSE06 single point with band energies (56 atoms, 4 k-points, bands at 2 k-points): 63 s on 32 vCPUs (AMD EPYC).", "HSE06 single point, 5 runs (1 k-point, cell with vacuum): from 46 s (56 atoms) to 2.8 min (112 atoms) on 16 vCPUs (AMD EPYC), summing to 6.3 min.", "Together these used 47 vCPU-hours.", "These runs were for 7 cuts of its faces together."]}}